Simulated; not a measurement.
{"series": "Binding of H₂PO₄⁻, to give M(III) with 2 × phosphate, at a net charge of +1", "what_changes": "the element M", "about": "These values are gathered from the members' own records, and the series may have further members that aren't given here. A pair of members is compared in the methods that have both. The methods disagree on it if two put it in opposite orders, each by more than any stated margin, and it's otherwise too close to tell if one is within that margin. Signs are counted likewise. A percentage is null where the mean size is within the margin. Agreement between methods doesn't show that they're right.", "quantities": [{"quantity": "log₁₀ K of binding, with 12 outer waters", "methods_and_checks": ["Single points in def2-TZVPD and SMD water, with any CCSD(T) in a local approximation (DLPNO) and near its basis limit, on B3LYP-D4's structures and vibrations of the lowest forms that a learned potential proposed, at 25 °C. Any CCSD(T) has ωB97M-V's outer waters. All methods share their arrangements, which scatter by about 6 kJ/mol a solute, so small differences between members may be chance. Against 553 binding constants that were measured, or follow from measured constants, ωB97M-V's values with 12 outer waters were 2.5 powers of ten off on average (50% of their mean size), with a mean error of +1.8. The other methods' average misses were: PBE0-D3(BJ) 3.3, r²SCAN-D4 2.9, CCSD(T) 2.5 (on 131). Between like-charged cases that differ only in the ion or the ligand, the 2741 changes were off by 67% of their measured mean size, and 92% of the 1754 of a power of ten or more had the right sign. Within one oxidation state, the 2708 changes were off by 67% of their measured mean size, and 92% of the 1736 of a power of ten or more had the right sign. The check of ωB97M-V, whose marks were 2 powers of ten, 50% and 85%, was missed."], "members": [{"member": "Sc", "note": "[Sc(H₂PO₄)(H₂O)₅]²⁺ + H₂PO₄⁻ ⇌ [Sc(H₂PO₄)₂(H₂O)₄]⁺ + H₂O.", "ωB97M-V": 3.6, "PBE0-D3(BJ)": 4.2, "r²SCAN-D4": 2.4}, {"member": "Cr", "note": "[Cr(H₂PO₄)(H₂O)₅]²⁺ + H₂PO₄⁻ ⇌ [Cr(H₂PO₄)₂(H₂O)₄]⁺ + H₂O.", "ωB97M-V": 2.1, "PBE0-D3(BJ)": 2.5, "r²SCAN-D4": 1.5}, {"member": "Co", "note": "[Co(H₂PO₄)(H₂O)₅]²⁺ + H₂PO₄⁻ ⇌ [Co(H₂PO₄)₂(H₂O)₄]⁺ + H₂O. Its record lists a doubt.", "ωB97M-V": 3.0, "PBE0-D3(BJ)": 4.1, "r²SCAN-D4": 3.2}, {"member": "Ga", "note": "[Ga(H₂PO₄)(H₂O)₅]²⁺ + H₂PO₄⁻ ⇌ [Ga(H₂PO₄)₂(H₂O)₄]⁺ + H₂O.", "ωB97M-V": -0.6, "PBE0-D3(BJ)": -0.6, "r²SCAN-D4": -1.2}, {"member": "Y", "note": "[Y(H₂PO₄)(H₂O)₇]²⁺ + H₂PO₄⁻ ⇌ [Y(H₂PO₄)₂(H₂O)₆]⁺ + H₂O.", "ωB97M-V": 2.2, "PBE0-D3(BJ)": 2.2, "r²SCAN-D4": 2.1}, {"member": "Ru", "note": "[Ru(H₂PO₄)(H₂O)₅]²⁺ + H₂PO₄⁻ ⇌ [Ru(H₂PO₄)₂(H₂O)₄]⁺ + H₂O.", "ωB97M-V": 2.3, "PBE0-D3(BJ)": 2.1, "r²SCAN-D4": 2.0}, {"member": "In", "note": "[In(H₂PO₄)(H₂O)₅]²⁺ + H₂PO₄⁻ ⇌ [In(H₂PO₄)₂(H₂O)₄]⁺ + H₂O.", "ωB97M-V": 1.6, "PBE0-D3(BJ)": 1.8, "r²SCAN-D4": 1.3}, {"member": "La", "note": "[La(H₂PO₄)(H₂O)₈]²⁺ + H₂PO₄⁻ ⇌ [La(H₂PO₄)₂(H₂O)₆]⁺ + 2 H₂O.", "ωB97M-V": 2.4, "PBE0-D3(BJ)": 4.9, "r²SCAN-D4": 2.2}, {"member": "Ce", "note": "[Ce(H₂PO₄)(H₂O)₇]²⁺ + H₂PO₄⁻ ⇌ [Ce(H₂PO₄)₂(H₂O)₆]⁺ + H₂O.", "ωB97M-V": 4.3, "PBE0-D3(BJ)": 5.1, "r²SCAN-D4": 4.6}, {"member": "Bi", "note": "[Bi(H₂PO₄)(H₂O)₇]²⁺ + H₂PO₄⁻ ⇌ [Bi(H₂PO₄)₂(H₂O)₄]⁺ + 3 H₂O.", "ωB97M-V": 2.4, "PBE0-D3(BJ)": 4.2, "r²SCAN-D4": 1.5}], "agreement": {"margin": 0.5, "all methods": {"on_each_member's_sign": {"agree": 10, "disagree": 0}, "on_each_pair's_order": {"agree": 23, "disagree": 4, "too_close_to_tell": 18}}, "PBE0-D3(BJ) against ωB97M-V": {"on_each_member's_sign": {"agree": 10, "disagree": 0}, "on_each_pair's_order": {"agree": 26, "disagree": 2, "too_close_to_tell": 17}, "mean_difference": 0.72, "mean_absolute_difference_as_percent_of_the_mean_size": 31.0, "mean_absolute_difference_in_changes_between_members_as_percent_of_their_mean_size": 70.1}, "r²SCAN-D4 against ωB97M-V": {"on_each_member's_sign": {"agree": 10, "disagree": 0}, "on_each_pair's_order": {"agree": 29, "disagree": 1, "too_close_to_tell": 15}, "mean_difference": -0.37, "mean_absolute_difference_as_percent_of_the_mean_size": 19.2, "mean_absolute_difference_in_changes_between_members_as_percent_of_their_mean_size": 39.3}}}, {"quantity": "log₁₀ K of binding, with no outer waters", "methods_and_checks": ["Single points in def2-TZVPD and SMD water, with any CCSD(T) in a local approximation (DLPNO) and near its basis limit, on B3LYP-D4's structures and vibrations of the lowest forms that a learned potential proposed, at 25 °C. Each species' form was chosen by ωB97M-V, allowing for outer waters, and so needn't be its lowest without them, or in another method. Against 553 binding constants that were measured, or follow from measured constants, ωB97M-V's values with no outer waters were 9.3 powers of ten off on average (185% of their mean size), with a mean error of +9.3. The other methods' average misses were: PBE0-D3(BJ) 10.0, r²SCAN-D4 10.1, LC-ωPBE-D3(BJ) 10.4, CCSD(T) 9.1 (on 188). Between like-charged cases that differ only in the ion or the ligand, the 2741 changes were off by 121% of their measured mean size, and 93% of the 1754 of a power of ten or more had the right sign. Within one oxidation state, the 2708 changes were off by 120% of their measured mean size, and 93% of the 1736 of a power of ten or more had the right sign. The check of ωB97M-V, whose marks were 2 powers of ten, 50% and 85%, was missed."], "members": [{"member": "Sc", "note": "[Sc(H₂PO₄)(H₂O)₅]²⁺ + H₂PO₄⁻ ⇌ [Sc(H₂PO₄)₂(H₂O)₄]⁺ + H₂O.", "ωB97M-V": 9.7, "PBE0-D3(BJ)": 10.7, "r²SCAN-D4": 10.7, "LC-ωPBE-D3(BJ)": 10.4}, {"member": "Cr", "note": "[Cr(H₂PO₄)(H₂O)₅]²⁺ + H₂PO₄⁻ ⇌ [Cr(H₂PO₄)₂(H₂O)₄]⁺ + H₂O.", "ωB97M-V": 12.2, "PBE0-D3(BJ)": 11.7, "r²SCAN-D4": 12.9, "LC-ωPBE-D3(BJ)": 11.8}, {"member": "Co", "note": "[Co(H₂PO₄)(H₂O)₅]²⁺ + H₂PO₄⁻ ⇌ [Co(H₂PO₄)₂(H₂O)₄]⁺ + H₂O. Its record lists a doubt.", "ωB97M-V": 11.4, "PBE0-D3(BJ)": 11.6, "r²SCAN-D4": 12.1, "LC-ωPBE-D3(BJ)": 11.9}, {"member": "Ga", "note": "[Ga(H₂PO₄)(H₂O)₅]²⁺ + H₂PO₄⁻ ⇌ [Ga(H₂PO₄)₂(H₂O)₄]⁺ + H₂O.", "ωB97M-V": 10.6, "PBE0-D3(BJ)": 10.8, "r²SCAN-D4": 11.1, "LC-ωPBE-D3(BJ)": 10.9}, {"member": "Y", "note": "[Y(H₂PO₄)(H₂O)₇]²⁺ + H₂PO₄⁻ ⇌ [Y(H₂PO₄)₂(H₂O)₆]⁺ + H₂O.", "ωB97M-V": 8.6, "PBE0-D3(BJ)": 9.3, "r²SCAN-D4": 9.3, "LC-ωPBE-D3(BJ)": 9.3}, {"member": "Ru", "note": "[Ru(H₂PO₄)(H₂O)₅]²⁺ + H₂PO₄⁻ ⇌ [Ru(H₂PO₄)₂(H₂O)₄]⁺ + H₂O.", "ωB97M-V": 11.5, "PBE0-D3(BJ)": 11.9, "r²SCAN-D4": 12.4, "LC-ωPBE-D3(BJ)": 11.9}, {"member": "In", "note": "[In(H₂PO₄)(H₂O)₅]²⁺ + H₂PO₄⁻ ⇌ [In(H₂PO₄)₂(H₂O)₄]⁺ + H₂O.", "ωB97M-V": 8.0, "PBE0-D3(BJ)": 8.5, "r²SCAN-D4": 8.5, "LC-ωPBE-D3(BJ)": 8.1}, {"member": "La", "note": "[La(H₂PO₄)(H₂O)₈]²⁺ + H₂PO₄⁻ ⇌ [La(H₂PO₄)₂(H₂O)₇]⁺ + H₂O.", "ωB97M-V": 5.5, "PBE0-D3(BJ)": 6.2, "r²SCAN-D4": 6.3, "LC-ωPBE-D3(BJ)": 5.7}, {"member": "Ce", "note": "[Ce(H₂PO₄)(H₂O)₇]²⁺ + H₂PO₄⁻ ⇌ [Ce(H₂PO₄)₂(H₂O)₆]⁺ + H₂O.", "ωB97M-V": 8.7, "PBE0-D3(BJ)": 9.1, "r²SCAN-D4": 9.9, "LC-ωPBE-D3(BJ)": 9.1}, {"member": "Bi", "note": "[Bi(H₂PO₄)(H₂O)₇]²⁺ + H₂PO₄⁻ ⇌ [Bi(H₂PO₄)₂(H₂O)₄]⁺ + 3 H₂O.", "ωB97M-V": 10.5, "PBE0-D3(BJ)": 11.4, "r²SCAN-D4": 10.1, "LC-ωPBE-D3(BJ)": 12.3}], "agreement": {"margin": 0.5, "all methods": {"on_each_member's_sign": {"agree": 10, "disagree": 0}, "on_each_pair's_order": {"agree": 34, "disagree": 2, "too_close_to_tell": 9}}, "PBE0-D3(BJ) against ωB97M-V": {"on_each_member's_sign": {"agree": 10, "disagree": 0}, "on_each_pair's_order": {"agree": 36, "disagree": 0, "too_close_to_tell": 9}, "mean_difference": 0.45, "mean_absolute_difference_as_percent_of_the_mean_size": 5.7, "mean_absolute_difference_in_changes_between_members_as_percent_of_their_mean_size": 20.8}, "r²SCAN-D4 against ωB97M-V": {"on_each_member's_sign": {"agree": 10, "disagree": 0}, "on_each_pair's_order": {"agree": 38, "disagree": 1, "too_close_to_tell": 6}, "mean_difference": 0.66, "mean_absolute_difference_as_percent_of_the_mean_size": 7.7, "mean_absolute_difference_in_changes_between_members_as_percent_of_their_mean_size": 19.2}, "LC-ωPBE-D3(BJ) against ωB97M-V": {"on_each_member's_sign": {"agree": 10, "disagree": 0}, "on_each_pair's_order": {"agree": 36, "disagree": 0, "too_close_to_tell": 9}, "mean_difference": 0.47, "mean_absolute_difference_as_percent_of_the_mean_size": 5.7, "mean_absolute_difference_in_changes_between_members_as_percent_of_their_mean_size": 25.7}}}, {"quantity": "the product's shortest bond from the centre to that ligand, in Å", "methods_and_checks": ["B3LYP-D4 in C-PCM water, with no outer waters. Each species' form was chosen by ωB97M-V, allowing for outer waters, and so needn't be its lowest without them, or in another method."], "members": [{"member": "Sc", "note": "In [Sc(H₂PO₄)₂(H₂O)₄]⁺.", "B3LYP-D4": 2.018}, {"member": "Cr", "note": "In [Cr(H₂PO₄)₂(H₂O)₄]⁺.", "B3LYP-D4": 1.934}, {"member": "Co", "note": "In [Co(H₂PO₄)₂(H₂O)₄]⁺.", "B3LYP-D4": 1.889}, {"member": "Ga", "note": "In [Ga(H₂PO₄)₂(H₂O)₄]⁺.", "B3LYP-D4": 1.94}, {"member": "Y", "note": "In [Y(H₂PO₄)₂(H₂O)₆]⁺.", "B3LYP-D4": 2.305}, {"member": "Ru", "note": "In [Ru(H₂PO₄)₂(H₂O)₄]⁺.", "B3LYP-D4": 1.996}, {"member": "In", "note": "In [In(H₂PO₄)₂(H₂O)₄]⁺.", "B3LYP-D4": 2.124}, {"member": "La", "note": "In [La(H₂PO₄)₂(H₂O)₇]⁺.", "B3LYP-D4": 2.541}, {"member": "Ce", "note": "In [Ce(H₂PO₄)₂(H₂O)₆]⁺.", "B3LYP-D4": 2.416}, {"member": "Bi", "note": "In [Bi(H₂PO₄)₂(H₂O)₄]⁺.", "B3LYP-D4": 2.19}]}]}